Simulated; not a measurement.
{"formula": "LiPtI4", "space_group": "P2_1/c", "property": "relaxed structure and formation energy", "method": {"name": "r²SCAN+rVV10", "program": "our DFT code", "known_error": "On layered crystals in our tests, it missed measured formation enthalpies by 0.08 eV per atom and volumes by 1.9% on average. Its competing phases and elements may have used any of our builds. Put on one zero, their energies agreed within 0.13 meV per atom in nine of ten, but about one magnetic run in fifty ended in another state."}, "notes": ["A learned potential took the relaxation's first steps, and DFT finished it. No distortion of lower symmetry was looked for, except any that an order of spins or orbitals brings, so the crystal may be unstable against one.", "The values with spin–orbit coupling rest on a further run, with no atom moved and the spins started along c. All the others leave it out. In our tests on six compounds, our DFT code and VASP differed by 0.01 eV per atom on average in the coupling's effect on the formation energy.", "The hull is built from a list of measured and predicted phases of these elements, in the same method. Most of those were relaxed by a learned potential and then loosely by DFT, which in a few left the potential's cell as it was.", "In our tests the cohesive energies of 22 transition metals missed by 0.4 eV per atom on average, and a compound carries its elements' errors in proportion.", "A label such as I1 counts that element's sites, in the structure's order.", "The formation energy is relative to bcc Li, fcc Pt and solid I₂.", "Our list of phases has no other structure of this formula, so none was compared.", "Its gap is called direct or indirect in the zone of the magnetic cell, which is 4 times as large as the crystal's primitive cell and folds its bands.", "Without a U, the gap in r²SCAN+rVV10 of a compound with moments on an open d shell can be several times too narrow.", "The magnetic orders were compared without spin–orbit coupling, which is strong on Pt, and can change which is lowest.", "r²SCAN+rVV10 can choose the wrong magnetic order, or give one to a crystal that really has none."], "caution": "Some of these results are doubtful; see the notes after them.", "structure": {"cell": {"a": 7.02, "b": 4.122, "c": 13.221, "beta": 101.76}, "sites": [["Li", "2a", 0, 0, 0], ["Pt", "2d", 0.5, 0, 0.5], ["I", "4e", 0.1459, 0.0013, 0.3772], ["I", "4e", 0.3879, 0.0497, 0.1206]], "relaxed_in": "r²SCAN+rVV10", "before_relaxation": {"source": "a calculated one from the Alexandria database", "space_group": "P2_1/c", "cell": {"a": 7.131, "b": 4.186, "c": 14.013, "beta": 101.7}, "sites": [["Li", "2a", 0, 0, 0], ["Pt", "2d", 0.5, 0, 0.5], ["I", "4e", 0.1477, 0.0002, 0.385], ["I", "4e", 0.3903, 0.0489, 0.1137]]}}, "values": {"formation_energy_eV_per_atom": -0.535, "energy_above_hull_meV_per_atom": 53, "cohesive_energy_eV_per_atom": 2.79, "band_gap_eV": 0.45, "gap_is_direct": false, "least_direct_gap_eV": 0.55, "density_g_per_cm3": 6.29, "volume_Å3_per_atom": 31.21, "magnetic_order": "antiferromagnetic", "kind_of_order_is_decided_in_this_method": true, "net_moment_μB_per_formula_unit": 0.0, "formation_energy_with_spin_orbit_eV_per_atom": -0.512, "band_gap_with_spin_orbit_eV": 0.4, "dimensions_of_bonding": 2, "is_polar": false, "nearest_neighbours_Å": {"Pt–I": 2.67, "Li–I": 2.87}, "neighbours": {"Li": "6 I (2 at 2.87, 2 at 2.93 and 2 at 2.94 Å) [LiI₆ octahedron, angles 82 to 98°]", "Pt": "6 I (2 at 2.67, 2 at 2.68 and 2 at 2.97 Å)", "I1": "1 Pt at 2.68 Å and 2 Li at 2.93 and 2.94 Å", "I2": "2 Pt at 2.67 and 2.97 Å and 1 Li at 2.87 Å"}, "lowest_mixture_of_other_formulas": [{"formula": "Li2PtI6", "space_group": "P-31c", "share_of_atoms": 0.692, "formation_energy_eV_per_atom": -0.722, "structure_is_by_analogy": true}, {"formula": "Pt7I15", "space_group": "Im-3m", "share_of_atoms": 0.282, "formation_energy_eV_per_atom": -0.19, "structure_is_from": "our own calculations"}, {"formula": "LiI", "space_group": "Fm-3m", "share_of_atoms": 0.026, "formation_energy_eV_per_atom": -1.365, "structure_is_from": "the Materials Project"}], "energy_above_that_mixture_meV_per_atom": 53}, "notes_on_the_results": {"notes": ["Through its 6 I, Li shares edges with 2 Li and 4 Pt. Through its 6 I, Pt shares edges with 4 Li and 2 Pt.", "The strongest bonds, judged by their lengths, form layers, and the shortest contact between those is I–I at 4.03 Å.", "In its magnetic order, a distortion shifts atoms by up to 0.01 Å, which is averaged out in the structure that is given.", "Spin–orbit coupling changes the gap by at most a third, and on average narrows the direct gaps by under a third of the least one, so the bands are taken not to be inverted by it. Its band edges weren't searched for again with spin–orbit coupling, so its gap with that may be too wide."]}, "run_times": {"relaxation_and_ground_state": ["The learned potential PET-MAD, first guess at the structure, which DFT may not use (12 atoms): 13 s on 4 vCPUs (Intel Xeon).", "Our DFT code, r²SCAN+rVV10 single point, 7 runs (12 atoms): from 17 s (36 k-points, light settings) to 37 s (36 k-points, spin-polarised, light settings) on 4 vCPUs (Intel Xeon), summing to 3.5 min.", "Our DFT code, r²SCAN+rVV10 single point, 11 runs (spin-polarised): from 10 s (12 atoms, 48 k-points, light settings) to 41 s (48 atoms, 12 k-points, light settings) on 16 vCPUs (Intel Xeon), summing to 3.6 min.", "Our DFT code, r²SCAN+rVV10 relaxation, 5 runs (spin-polarised): from 27 s (12 atoms, 120 k-points, 2 steps) to 3.3 min (48 atoms, 36 k-points, 6 steps) on 16 vCPUs (Intel Xeon), summing to 6.6 min.", "Our DFT code, r²SCAN+rVV10 single point with band energies, 5 runs (48 atoms, spin-polarised): from 2.5 min (12 k-points, bands at 12 k-points) to 11 min (36 k-points, bands at 89 k-points) on 16 vCPUs (Intel Xeon), summing to 27 min.", "Our DFT code, r²SCAN+rVV10+SOC single point with band energies (48 atoms, 12 k-points, bands at 12 k-points): 7.0 min on 16 vCPUs (Intel Xeon).", "Together these used 12 vCPU-hours."]}}